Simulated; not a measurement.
{"formula": "Zr4NiCu", "space_group": "I422", "property": "Bader charges", "method": {"name": "r²SCAN, with Bader's analysis of the density", "program": "our DFT code", "known_error": "In our tests on over 100 crystals, our DFT code's and VASP's mean charges of an element differed by 0.01 e in the median, and by about 0.3 e at most, in perchlorates, where our DFT code's match a calculation with all the electrons."}, "notes": ["A Bader charge is not an oxidation state: in a salt it's usually smaller, and in an alloy it also counts how the atoms share the space.", "Our own script averages the atoms' charges, and gives any maximum of the density on a bond between two like atoms of a non-metal or metalloid to those atoms.", "Electrons between the atoms, as in an electride, count as an atom's unless the density has a maximum there."], "caution": "The crystal's structure or ground state is in some doubt; see the notes after the results.", "values": {"mean_charges_e": {"Zr": 0.69, "Ni": -1.45, "Cu": -1.33}, "mean_basin_volumes_Å3": {"Zr": 18.8, "Ni": 18.6, "Cu": 18.1}}, "structure": {"cell": {"a": 6.568, "c": 5.185}, "sites": [["Zr", "8j", 0.3388, 0.8388, 0.25], ["Ni", "2a", 0, 0, 0], ["Cu", "2b", 0, 0, 0.5]], "relaxed_in": "r²SCAN", "starting_structure": "a calculated one from the Materials Project"}, "ground_state": {"method": "r²SCAN", "program": "our DFT code", "energy_above_hull_meV_per_atom": 15, "magnetic_order": "none"}, "notes_on_the_results": {"notes": ["The remaining notes are on the crystal's structure and ground state.", "Another structure of this formula, one from Alexandria in space group P4/mcc, lies 8 meV per atom below the crystal."]}, "run_times": {"this_property": ["Our DFT code, r²SCAN single point with Bader charges (6 atoms, 768 k-points): 28 s on 4 vCPUs (AMD EPYC)."]}}